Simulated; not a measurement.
{"formula": "Li3V2(PO4)3", "space_group": "P2_1/c", "property": "magnetic ordering temperature, exchange couplings and magnons", "method": {"name": "r²SCAN+U (U = 1 eV on V) fit to collinear orders' energies, with a classical Monte Carlo", "program": "The DFT code and UppASD 6.0.2", "known_error": "On oxides and fluorides with a U it was mostly too low, and came within a quarter of the measured ordering temperature for 7 of 9 in our first test but only 1 of 11 in a second, where it gave 0.1 to 2 times the measured one, and it was far too high for a ferromagnetic iodide."}, "notes": ["These values belong to the calculated collinear order, which may well not be the real one, and another order would have others.", "The couplings are from the energies of collinear orders, with the relaxed crystal held. 23 runs were made, in cells of up to 160 atoms. The k-meshes have 6 to 12 points.", "The Curie–Weiss temperature is much rougher than an ordering temperature, and can have the wrong sign where couplings compete.", "A coupling's neighbours are the number of such pairs that an atom of its first site has, on average.", "With the same couplings, quantum spins S would have mean-field and Curie–Weiss temperatures (S + 1)/S times as large as these classical ones.", "With a U the couplings and magnons may still be too strong. Classical spins order too low, which can hide that in the temperature.", "An element's sites are numbered as they come in the structure.", "The remaining notes are on the crystal's structure and ground state.", "In our tests on oxides, the gap in r²SCAN with a U missed measured ones by 0.5 eV on average, and was about as often too wide as too narrow.", "r²SCAN+U can choose the wrong magnetic order, or give one to a crystal that really has none."], "caution": "The crystal's structure or ground state is in some doubt; see the notes after the results.", "values": {"curie_temperature_K": 7.5, "mean_field_temperature_K": 11, "curie_weiss_temperature_K": 11, "model_keeps_the_order": true, "magnon_bandwidth_meV": 5.2, "spin_wave_stiffness_meV_Å2": 11, "exchange_stiffness_pJ_per_m": 0.08, "mean_spins_with_what_they_induce_μB": {"V1": 2.0, "V2": 2.0}, "chief_couplings": [{"pair": "V1–V2", "distance_Å": 4.57, "neighbours": 1, "J_meV": -0.37}, {"pair": "V1–V2", "distance_Å": 5.44, "neighbours": 1, "J_meV": -0.16}, {"pair": "V1–V2", "distance_Å": 5.45, "neighbours": 1, "J_meV": 0.17}, {"pair": "V1–V2", "distance_Å": 5.62, "neighbours": 1, "J_meV": 0.58}, {"pair": "V1–V2", "distance_Å": 6.02, "neighbours": 1, "J_meV": 0.57}, {"pair": "V1–V2", "distance_Å": 6.04, "neighbours": 1, "J_meV": 0.27}, {"pair": "V1–V2", "distance_Å": 6.06, "neighbours": 1, "J_meV": 0.33}, {"pair": "V1–V2", "distance_Å": 6.06, "neighbours": 1, "J_meV": 0.3}, {"pair": "V1–V2", "distance_Å": 6.14, "neighbours": 1, "J_meV": 0.28}, {"pair": "V1–V2", "distance_Å": 6.16, "neighbours": 1, "J_meV": 0.07}, {"pair": "V2–V2", "distance_Å": 5.01, "neighbours": 1, "J_meV": 0.53}, {"pair": "V2–V2", "distance_Å": 5.18, "neighbours": 1, "J_meV": 0.04}, {"pair": "V2–V2", "distance_Å": 5.46, "neighbours": 2, "J_meV": 0.13}, {"pair": "V1–V1", "distance_Å": 5.06, "neighbours": 1, "J_meV": 0.01}, {"pair": "V1–V1", "distance_Å": 5.18, "neighbours": 1, "J_meV": 0.53}, {"pair": "V1–V1", "distance_Å": 5.46, "neighbours": 2, "J_meV": 0.1}]}, "structure": {"cell": {"a": 8.593, "b": 8.626, "c": 14.721, "beta": 124.97}, "sites": [["Li", "4e", 0.0315, 0.2241, 0.3236], ["Li", "4e", 0.31, 0.1956, 0.2388], ["Li", "4e", 0.3812, 0.5835, 0.3034], ["V", "4e", 0.1362, 0.5409, 0.3885], ["V", "4e", 0.3654, 0.5312, 0.1114], ["P", "4e", 0.0445, 0.101, 0.6488], ["P", "4e", 0.25, 0.6153, 0.6468], ["P", "4e", 0.4572, 0.2497, 0.9931], ["O", "4e", 0.032, 0.2376, 0.1893], ["O", "4e", 0.092, 0.5225, 0.2381], ["O", "4e", 0.095, 0.5902, 0.6674], ["O", "4e", 0.1323, 0.5521, 0.9589], ["O", "4e", 0.1701, 0.5929, 0.5255], ["O", "4e", 0.2257, 0.1099, 0.6496], ["O", "4e", 0.2631, 0.1709, 0.9349], ["O", "4e", 0.3222, 0.7164, 0.1825], ["O", "4e", 0.3825, 0.6331, 0.4331], ["O", "4e", 0.4108, 0.0047, 0.2167], ["O", "4e", 0.4724, 0.1276, 0.5726], ["O", "4e", 0.4736, 0.1851, 0.4015]], "relaxed_in": "r²SCAN+U (U = 1 eV on V)", "starting_structure": "a measured one from the Crystallography Open Database"}, "ground_state": {"method": "r²SCAN+U", "program": "dft", "energy_above_hull_meV_per_atom": 5, "magnetic_order": "ferromagnetic", "kind_of_order_is_decided_in_this_method": false}, "notes_on_the_results": {"notes": ["They are fitted to E = −Σ J e·e over pairs of unit vectors, so a positive J favours parallel spins. There are 16 couplings, out to 6.2 Å, which take in those of longer bonds. The fit misses the energies by 0.00 meV per spin, where those energies span 2.6 meV per spin.", "All of one atom's couplings add up to: V1 +2.79, V2 +2.87 meV.", "In the model this order is stable against every small turn, so no spiral, canting or other order lies lower.", "The magnons are from linear spin-wave theory without anisotropy. Their stiffness is the geometric mean of three principal values that run from 8.1 to 17 meV Å².", "The remaining notes are on the crystal's structure and ground state.", "The magnetic order is undecided, since the lowest states are too close to rank with confidence."]}, "run_times": {"this_property": ["r²SCAN+U single point, 23 runs (spin-polarised): from 23 s to 4.0 min (both of those: 80 atoms, 12 k-points) on 16 vCPUs, summing to 31 min.", "UppASD, classical Heisenberg Monte Carlo temperature scan with the model's ground state and spin waves (8 spins and 56 couplings per cell, supercells of some thousands of spins): 32 s on 16 vCPUs (AMD EPYC).", "Together these used 8.3 vCPU-hours."]}}